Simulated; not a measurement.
{"title": "On LiF(100), one Li atom takes 1 CO", "sort": "ligand addition", "process": "A model of a step in thermal atomic layer etching. Materials and reagents are varied systematically, so this pair needn't be a known or workable etch.", "surface": "LiF(100). The reacting atom is one of the top Li atoms, chosen for its low coordination. It starts with 5 F as neighbours, of which no F is terminal.", "notation": "Each energy is that of its equation's right side less the left, so it's negative where energy is released. What isn't in square brackets is a gas.", "series": [{"series": "On fluorides and fluorinated surfaces, a metal atom takes 1 CO", "what_changes": "the surface", "here": "LiF(100)"}, {"series": "On LiF(100), one Li atom takes 1 of a neutral base", "what_changes": "the ligand", "here": "CO"}, {"series": "On LiF(100), one Li atom takes one CO after another", "what_changes": "their number", "here": 1}], "method": {"slab": "The slab was cut from the crystal, at r²SCAN+rVV10's lattice, as a stoichiometric and nonpolar one whose ending the learned potential PET-MAD chose. Both its sides were relaxed in r²SCAN+rVV10 before its lowest atoms were held. For this record DFT relaxed all but the 60 held atoms of the slab's 150 (Li₇₅F₇₅), in a periodic cell of 11.58 by 11.58 Å at 118° (1.18 nm²) that is 27.5 Å high.", "dft": "Plane-wave PAW DFT in our DFT code, with a cutoff of 570 eV (around which the plane waves fade out), the Γ point alone, Gaussian smearing of 0.02 eV and a dipole correction. Each gas is one molecule in a box, at the same cutoff. Structures were converged on r²SCAN+rVV10's own forces, to 0.03 eV/Å unless a doubt says otherwise, by our optimiser, in which a learned potential only chooses the next point. Each energy is then a single point with a search for lower electronic states, magnetic ones included. The values in HSE06-D3(BJ), rev-vdW-DF2, RPBE and ωB97M-V are such single points on r²SCAN+rVV10's structures, and not those methods' own minima or saddles. RPBE has no dispersion term, so can put a state that dispersion binds, as it does a large adsorbed molecule, far too high.", "search": "Each changed surface was searched with the potential PET-MAD-S 1.6, learned from r²SCAN without spin, with D3(BJ) added, in 144 to 480 relaxations from random starts, short hot dynamics, ligands placed anew and hops of anions. Only forms in which every ligand is whole and bonded to the reacting atom, and no other metal atom has moved by over 1.6 Å, were counted. Those counts include a deeper search, from new starts and with more moves of anions, for the surface without its Li atom and 1 F. The vacancy was also searched without the limit on moves, which gained 0.1 eV at most. Molecules' shapes and spins were searched with the learned potential OrbMol-v2. DFT relaxed the lowest one or few of each, and its own lowest is given. A lower form may exist.", "crystal": "The bulk crystal is LiF in the space group Fm-3m, relaxed in r²SCAN+rVV10, with a 9×9×9 mesh of k-points."}, "known_errors": ["This sort of step hasn't been checked against measurements on surfaces.", "A search with twice the effort and another seed led DFT to a form of one of the changed surfaces over 0.1 eV lower in 11 of 46 repeated cases (by up to 1.33 eV). Those repeats were made without any deeper search. On halides, slabs with 1.5 to 2.1 times the atoms changed 12 cases' energies by 0.076 eV on average (2.1% of their mean size), and by at most 0.22. VASP, on the same structures and where it found the same total moments, changed 26 cases' energies by 0.035 eV on average (1.3% of their mean size), and by at most 0.18. A finer k-mesh changed 24 cases' energies by 0.007 eV on average (0.2% of their mean size), and by at most 0.08.", "With two or more ligands on the atom, one search alone can miss a far lower form. ", "Molecules and crystals passed our check of the changes between like cases, against measured or tabulated enthalpies, which include the vibrations that these energies lack. r²SCAN+rVV10's mean errors, with their shares of the enthalpies' mean size, were 0.17 eV (5%) for 19 sublimations of halides, 0.10 eV (9%) for 13 gaseous dimers and adducts, 0.31 eV (33%) for 9 gas reactions that each exchange two to four F for Cl (half of it from InF₃ alone) and 0.33 eV (35%) for 4 reactions that form gaseous acetylacetonates. In the first two groups its values mostly lie above the enthalpies. On r²SCAN+rVV10's structures the four shares were 4, 8, 50 and 52% in HSE06-D3(BJ); 11, 10, 39 and 46% in rev-vdW-DF2; 43, 42, 41 and 53% in RPBE; 4, 5, 35 and 24% in ωB97M-V.", "Energies are electronic ones, extrapolated to no smearing, with no zero-point, thermal or entropy terms and no spin–orbit coupling. They hold for this slab and coverage, and the slab's size wasn't varied for this case.", "These are differences between minima. No barrier was calculated, nor any decomposition of the ligands, and each gas is the one written molecule, though some would condense or form larger ones."], "values": [{"quantity": "energy to take up the last ligand", "definition": "[the starting surface] + CO → [the surface with 1 CO on its Li atom]", "eV": {"r²SCAN+rVV10": -0.16, "HSE06-D3(BJ)": -0.19, "rev-vdW-DF2": -0.12, "RPBE": 0.07, "ωB97M-V": -0.14}, "agreement": "The 4 methods with dispersion agree on the sign, and span 0.07 eV, or 44% of r²SCAN+rVV10's value. RPBE, without dispersion, has the opposite sign to r²SCAN+rVV10."}, {"quantity": "energy for the atom to leave with its ligands", "definition": "[the surface with 1 CO on its Li atom] → [the surface without its Li atom and 1 F] + LiF(CO)", "eV": {"r²SCAN+rVV10": 3.94, "HSE06-D3(BJ)": 4.07, "rev-vdW-DF2": 3.54, "RPBE": 2.88, "ωB97M-V": 3.94}, "agreement": "The 4 methods with dispersion agree on the sign, and span 0.53 eV, or 13% of r²SCAN+rVV10's value. RPBE, without dispersion, has the same sign as r²SCAN+rVV10."}, {"quantity": "energy for the atom to leave as its plain halide", "definition": "[the starting surface] → [the surface without its Li atom and 1 F] + LiF", "eV": {"r²SCAN+rVV10": 4.18, "HSE06-D3(BJ)": 4.22, "rev-vdW-DF2": 3.79, "RPBE": 3.25, "ωB97M-V": 4.07}, "agreement": "The 4 methods with dispersion agree on the sign, and span 0.43 eV, or 10% of r²SCAN+rVV10's value. RPBE, without dispersion, has the same sign as r²SCAN+rVV10."}, {"quantity": "energy of the whole removal from this site", "definition": "[the starting surface] + CO → [the surface without its Li atom and 1 F] + LiF(CO)", "eV": {"r²SCAN+rVV10": 3.78, "HSE06-D3(BJ)": 3.88, "rev-vdW-DF2": 3.42, "RPBE": 2.95, "ωB97M-V": 3.8}, "agreement": "The 4 methods with dispersion agree on the sign, and span 0.46 eV, or 12% of r²SCAN+rVV10's value. RPBE, without dispersion, has the same sign as r²SCAN+rVV10."}, {"quantity": "energy of the whole removal from the bulk crystal", "definition": "[one Li atom's share of the bulk crystal] + CO → LiF(CO)", "eV": {"r²SCAN+rVV10": 2.62, "HSE06-D3(BJ)": 2.78, "rev-vdW-DF2": 2.36, "RPBE": 2.04, "ωB97M-V": 2.66}, "agreement": "The 4 methods with dispersion agree on the sign, and span 0.42 eV, or 16% of r²SCAN+rVV10's value. RPBE, without dispersion, has the same sign as r²SCAN+rVV10."}], "states": {"about": "All of these are r²SCAN+rVV10's, unless a key names another method. An atom's number is its place in the cell, and a bonded neighbour is any atom within about 1.3 times the sum of the covalent radii. A slab's gap and edges are those of the whole thin slab at its k-points, surface states and underside included, so they aren't the material's own. Where a molecule has no bound empty level, its LUMO is a state of its box. The dipole is the whole cell's, and is positive where its positive end is on top. Numbers differ from state to state. Positions are those of the reacting atom, its ligands and their bonded neighbours, or of the atoms around a vacancy, with the vacuum along +z.", "each": [{"state": "the starting surface", "formula": "Li₇₅F₇₅", "bonded_neighbours_Å": {"Li52": "F110 1.95, F129 1.99, F124 1.99, F122 1.99, F123 1.99"}, "bonds_that_tie_it_to_the_surface_Å": {"Li52": [1.95, 1.99, 1.99, 1.99, 1.99]}, "bader_charges_e": {"Li52": 0.92}, "gap_eV": {"r²SCAN+rVV10": 7.77, "HSE06-D3(BJ)": 8.75}, "band_edges_from_the_vacuum_eV": {"r²SCAN+rVV10": {"highest_filled": -8.18, "lowest_empty": -0.41}, "HSE06-D3(BJ)": {"highest_filled": -9.27, "lowest_empty": -0.53}}, "dipole_e_Å": -0.02, "positions_Å": "Li52 5.80 5.79 13.93; F110 5.79 5.79 11.98; F122 6.81 7.50 13.99; F123 4.77 4.09 13.99; F124 7.50 4.77 13.99; F129 4.09 6.81 13.99"}, {"state": "the surface with 1 CO on its Li atom", "formula": "Li₇₅COF₇₅", "other_starts_relaxed_by_dft_lie_higher_by_eV": [0.0], "bonded_neighbours_Å": {"Li52": "F124 1.98, F122 1.98, F110 2.00, F129 2.02, F123 2.02, C151 2.46"}, "bonds_that_tie_it_to_the_surface_Å": {"Li52": [1.98, 1.98, 2.0, 2.02, 2.02]}, "ligands'_bonds_to_metal_atoms_Å": ["CO: C151–Li52 2.46"], "rise_from_its_starting_place_Å": 0.06, "bader_charges_e": {"Li52": 0.91, "C151": 1.2, "sum over the ligands": -0.01}, "gap_eV": {"r²SCAN+rVV10": 6.4, "HSE06-D3(BJ)": 8.06}, "band_edges_from_the_vacuum_eV": {"r²SCAN+rVV10": {"highest_filled": -8.13, "lowest_empty": -1.73}, "HSE06-D3(BJ)": {"highest_filled": -9.22, "lowest_empty": -1.16}}, "dipole_e_Å": 0.02, "positions_Å": "Li52 5.82 5.80 14.00; F110 5.79 5.79 11.99; F122 6.82 7.51 13.98; F123 4.76 4.08 14.00; F124 7.51 4.76 13.98; F129 4.08 6.82 14.00; C151 5.30 5.68 16.40; O152 4.58 5.53 17.25"}, {"state": "CO", "formula": "CO", "bader_charges_e": {"C1": 1.21}}, {"state": "the surface without its Li atom and 1 F", "formula": "Li₇₄F₇₄", "other_starts_relaxed_by_dft_lie_higher_by_eV": [0.29, 0.37], "bonded_neighbours_Å": {"F109": "Li59 1.89, Li22 1.92, Li50 1.93, Li53 1.93, Li51 1.97", "F123": "Li46 1.85, Li73 1.90, Li52 1.90, Li51 1.93", "F121": "Li57 1.85, Li74 1.89, Li73 1.93, Li50 1.95", "F122": "Li61 1.85, Li55 1.89, Li52 1.93, Li53 1.96", "Li59": "F92 1.85, F109 1.89, F112 1.97, F111 1.97, F113 2.01", "Li57": "F130 1.83, F121 1.85, F111 1.93, F126 1.95", "Li61": "F129 1.83, F122 1.85, F112 1.93, F127 1.94", "Li60": "F132 1.81, F127 1.90, F126 1.90, F113 1.91"}, "gap_eV": {"r²SCAN+rVV10": 7.39, "HSE06-D3(BJ)": 8.46}, "dipole_e_Å": -0.04, "positions_Å": "Li57 5.30 8.70 13.92; Li59 4.14 6.78 11.80; Li60 2.19 7.95 13.91; Li61 3.00 4.86 13.92; F109 5.76 5.81 11.91; F121 6.83 7.66 14.01; F122 4.63 3.99 14.01; F123 7.63 4.69 14.00"}, {"state": "LiF(CO)", "formula": "LiCOF", "bonded_neighbours_Å": {"Li1": "F2 1.61, C3 2.13"}, "bader_charges_e": {"Li1": 0.92, "F2": -0.86, "C3": 1.12}, "homo_lumo_gap_eV": {"r²SCAN+rVV10": 4.71, "HSE06-D3(BJ)": 6.11}, "positions_Å": "Li1 7.23 8.85 8.93; F2 8.82 8.69 8.87; C3 7.44 7.45 7.33; O4 8.06 6.81 6.64"}, {"state": "LiF", "formula": "LiF", "bonded_neighbours_Å": {"Li1": "F2 1.57"}, "bader_charges_e": {"Li1": 0.93, "F2": -0.93}}]}, "run_times": ["r²SCAN+rVV10 relaxation in our DFT code, with the learned potential PET-MAD choosing the steps, 9 runs (148 to 152 atoms): 31 to 250 s each on 16 vCPUs (AMD EPYC, Intel Xeon).", "r²SCAN+rVV10 single point in our DFT code, with a search for lower electronic states, 9 runs (148 to 152 atoms): 37 to 71 s each on 16 vCPUs (AMD EPYC).", "search for low forms with the learned potential PET-MAD and D3(BJ), 5 runs (148 to 152 atoms): 2,036 to 4,570 s each on 16 vCPUs (AMD EPYC).", "search for low forms with the learned potential PET-MAD and D3(BJ) (150 atoms): 2,398 s on 32 vCPUs (AMD EPYC).", "rev-vdW-DF2 single point in our DFT code, with a search for lower electronic states, 4 runs (148 to 152 atoms): 28 to 59 s each on 16 vCPUs (AMD EPYC).", "RPBE single point in our DFT code, with a search for lower electronic states, 4 runs (148 to 152 atoms): 17 to 30 s each on 16 vCPUs (AMD EPYC).", "HSE06-D3(BJ) single point in our DFT code, with a search for lower electronic states, 3 runs (148 to 150 atoms): 11 to 21 s each on one H200.", "ωB97M-V single point in our DFT code, with a search for lower electronic states, 3 runs (148 to 150 atoms): 18 to 25 s each on one H200.", "HSE06-D3(BJ) single point in our DFT code, with a search for lower electronic states (152 atoms): 13 s on one H100.", "ωB97M-V single point in our DFT code, with a search for lower electronic states (152 atoms): 20 s on one H100.", "search for a molecule's low forms with the learned potential OrbMol-v2, 3 runs (2 to 4 atoms): 7 to 14 s each on 8 vCPUs (AMD EPYC, Intel Xeon).", "r²SCAN+rVV10 relaxation of a molecule in our DFT code, with the learned potential OrbMol-v2 choosing the steps, 3 runs (2 to 4 atoms): 11 to 41 s each on 16 vCPUs (AMD EPYC).", "r²SCAN+rVV10 single point of a molecule in our DFT code, with a search for lower electronic states, 3 runs (2 to 4 atoms): 36 to 126 s each on 8 vCPUs (AMD EPYC, Intel Xeon).", "rev-vdW-DF2 single point of a molecule in our DFT code, with a search for lower electronic states, 3 runs (2 to 4 atoms): 18 to 77 s each on 8 vCPUs (AMD EPYC, Intel Xeon).", "RPBE single point of a molecule in our DFT code, with a search for lower electronic states, 3 runs (2 to 4 atoms): 9 to 41 s each on 8 vCPUs (AMD EPYC, Intel Xeon).", "HSE06-D3(BJ) single point of a molecule in our DFT code, with a search for lower electronic states, 3 runs (2 to 4 atoms): 18 to 89 s each on 8 vCPUs (AMD EPYC, Intel Xeon).", "ωB97M-V single point of a molecule in our DFT code, with a search for lower electronic states, 3 runs (2 to 4 atoms): 49 to 287 s each on 8 vCPUs (AMD EPYC, Intel Xeon).", "r²SCAN+rVV10 single point of the bulk crystal in our DFT code, with a search for lower electronic states (2 atoms): 3 s on 16 vCPUs (AMD EPYC).", "rev-vdW-DF2 single point of the bulk crystal in our DFT code, with a search for lower electronic states (2 atoms): 4 s on 16 vCPUs (AMD EPYC).", "RPBE single point of the bulk crystal in our DFT code, with a search for lower electronic states (2 atoms): 3 s on 16 vCPUs (AMD EPYC).", "HSE06-D3(BJ) single point of the bulk crystal in our DFT code, with a search for lower electronic states (2 atoms): 16 s on 16 vCPUs (AMD EPYC).", "ωB97M-V single point of the bulk crystal in our DFT code, with a search for lower electronic states (2 atoms): 17 s on one H200."]}